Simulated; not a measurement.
{"formula": "Ba2CoReO6", "space_group": "Fm-3m", "property": "effective masses", "method": {"name": "r²SCAN+U without spin–orbit coupling or phonons, as the bare bands' conductivity masses, averaged over each edge's carriers at 300 K", "program": "The DFT code and BoltzTraP2 26.3.1", "known_error": "We have no test on magnets, whose masses depend strongly on the functional and the U."}, "notes": ["The distance to the next band is the least at one k-point, among the states within 0.1 eV of the edge.", "The masses are averaged over magnetic domains.", "A density-of-states mass is that of one band with both spins which would hold as many carriers.", "Spin–orbit coupling on its heavy atoms can change the masses markedly.", "The moments are held in their order, which a real crystal may have lost at 300 K. Another order, even of nearly the same energy, can halve or double a heavy mass.", "These masses can depend strongly on the U, and with the same U two codes differed by a quarter in one of our tests. Real carriers in such a crystal may hop as small polarons, which are left out.", "The remaining notes are on the crystal's structure and ground state.", "The magnetic orders were compared without spin–orbit coupling, which is strong on Re, and can change which is lowest.", "r²SCAN+U can choose the wrong magnetic order, or give one to a crystal that really has none."], "caution": "Some of these results are doubtful; see the notes after them.", "structure": {"cell": {"a": 8.095}, "sites": [["Ba", "8c", 0.25, 0.25, 0.25], ["Co", "4a", 0, 0, 0], ["Re", "4b", 0.5, 0.5, 0.5], ["O", "24e", 0.2625, 0, 0]], "relaxed_in": "r²SCAN+U (U = 2.3 eV on Co)", "starting_structure": "a calculated one from the Materials Project"}, "values": {"electron_mass_mₑ": 1.1, "electron_density_of_states_mass_mₑ": 5.8, "effective_density_of_conduction_states_at_300_K_per_cm3": 3.5e+20, "conduction_bottom_at": "W", "distance_to_the_next_conduction_band_of_its_spin_eV": 0.05, "distance_to_the_conduction_bottom_of_the_other_spin_eV": 0.26, "hole_mass_mₑ": 1.4, "hole_density_of_states_mass_mₑ": 7.5, "effective_density_of_valence_states_at_300_K_per_cm3": 5.1e+20, "valence_top_at": "W", "distance_to_the_next_valence_band_of_its_spin_eV": 1.77, "distance_to_the_valence_top_of_the_other_spin_eV": 2.01}, "ground_state": {"method": "r²SCAN+U", "program": "dft", "energy_above_hull_meV_per_atom": 12, "magnetic_order": "ferrimagnetic"}, "notes_on_the_results": {"notes": ["The gap of these bands, 0.13 eV, is well under HSE06's, 1.24, but HSE06 can overstate the gaps of such compounds, so either may be the nearer.", "The real crystal may be a metal, without these band edges.", "The remaining notes are on the crystal's structure and ground state.", "The lowest calculated mixture of competing phases rests on the fitted energy of Co, with which that metal's compounds are usually off by 0.1 eV for each of its atoms, and seldom by over 0.3. Alloys and other metal-rich compounds of Co are left out in r²SCAN+U, and one of them might lower the mixture.", "The crystal has moments on Re, which has no U, and in our tests on such compounds so narrow a gap in r²SCAN+U was typically a seventh of HSE06's."]}, "run_times": {"this_property": ["r²SCAN+U single point with band energies, 6 runs (10 atoms, 8×8×8 k-mesh, spin-polarised): from 13 s (bands at 44 k-points) to 27 s (bands at 320 k-points) on 16 vCPUs (AMD EPYC), summing to 2.0 min.", "r²SCAN+U single point with band energies (10 atoms, 8×8×8 k-mesh, bands at 1 k-point, spin-polarised): 21 s on 4 vCPUs (AMD EPYC).", "BoltzTraP2, band interpolation and Boltzmann transport (10 atoms, 4 bands, 797 irreducible k-points): 23 s on 4 vCPUs (AMD EPYC).", "Together these used 35 vCPU-minutes."]}}